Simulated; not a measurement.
{"formula": "SnGe4O9", "space_group": "C2", "property": "surface energy and band edges", "of": {"face": "(1 3 -1)", "terminations": ["O, with O at 0.29 Å and O at 1.10 Å beneath it as cut", "O, with O at 1.43 Å beneath it as cut"]}, "method": {"name": "r²SCAN on a slab", "program": "dft"}, "notes": ["The cut isn't flat, but goes round some atoms.", "The cut breaks 6.5 Ge–O (1.79 to 1.96 Å) and 3.3 Sn–O (2.25 to 2.55 Å) bonds per nm², for the two new faces together.", "The slab's two sides differ, so its energy and stress are their means, and any pair of numbers is in the order of the terminations.", "The slab is bare and stoichiometric. A learned potential (PET-OMat) chose its cut.", "The values leave out spin–orbit coupling.", "The remaining notes are on the crystal's structure and ground state.", "The gap in r²SCAN is typically 20 to 30% too narrow, by our tests."], "caution": "Some of these results are doubtful; see the notes after them.", "structure": {"cell": {"a": 7.385, "b": 11.504, "c": 4.645, "beta": 114.76}, "sites": [["Sn", "2a", 0, 0, 0], ["Ge", "2a", 0, 0.708, 0], ["Ge", "2b", 0, 0.5318, 0.5], ["Ge", "4c", 0.2198, 0.3108, 0.3185], ["O", "2a", 0, 0.2709, 0], ["O", "4c", 0.1059, 0.8385, 0.8445], ["O", "4c", 0.1307, 0.5981, 0.8642], ["O", "4c", 0.1983, 0.4434, 0.4966], ["O", "4c", 0.22, 0.7045, 0.3933]], "relaxed_in": "r²SCAN", "starting_structure": "a calculated one from the Open Quantum Materials Database", "slab": {"atoms": 84, "thickness_A": 17.6, "surface_cell": {"a": 6.88, "b": 9.09, "gamma": 101.9}}}, "values": {"mean_surface_energy_J_per_m2": null, "ionisation_energy_eV": null, "electron_affinity_eV": null}, "ground_state": {"method": "r²SCAN", "program": "dft", "energy_above_hull_meV_per_atom": 73, "magnetic_order": "none"}, "notes_on_the_results": {"notes": ["As cut, the slab has an electric field inside, from a polar cut or from charge that passes between its sides, and it wasn't relaxed. Another termination of this face needn't have one. Such a field tilts a slab's levels, and makes its energy depend on its thickness. So its figures are unreliable, and none is given as a value."], "on_the_method": {"known_error": "None applies, since it gives no value."}}, "run_times": {"this_property": ["The learned potential PET-OMat, first guess at the structure, which DFT may not use (14 atoms): 10 s on 4 vCPUs (AMD EPYC).", "The learned potential PET-OMat, screening and relaxations of candidate slabs, 5 runs (at most 128 atoms): from 1.8 min (1 face) to 9.0 min (12 faces) on 16 vCPUs, summing to 26 min.", "r²SCAN relaxation in a fixed cell, 2 runs (8 k-points, cell with vacuum): 58 s (56 atoms, 8 steps) and 96 s (84 atoms, 9 steps) on 16 vCPUs (Intel Xeon).", "r²SCAN single point, 19 runs: from 10 s (28 atoms, 48 k-points) to 19 min (168 atoms, 32 k-points, cell with vacuum) on 16 vCPUs, summing to 43 min.", "r²SCAN single point, 5 runs: from 18 s (14 atoms, 72 k-points) to 85 s (28 atoms, 45 k-points) on 4 vCPUs (Intel Xeon), summing to 3.3 min.", "r²SCAN single point with band energies (84 atoms, 10 k-points, bands at 18 k-points, cell with vacuum): 2.1 min on 16 vCPUs (Intel Xeon).", "r²SCAN single point with band energies, 2 runs (14 atoms, bands at 1 k-point): 14 s (36 k-points) and 16 s (45 k-points) on 4 vCPUs (Intel Xeon).", "HSE06 single point with band energies (14 atoms, 36 k-points, bands at 4 k-points): 20 s on 16 vCPUs (AMD EPYC).", "HSE06 single point (56 atoms, 6 k-points, cell with vacuum): 2.3 min on 16 vCPUs (Intel Xeon).", "Together these used 21 vCPU-hours.", "These runs were for 6 cuts of its faces together."]}}